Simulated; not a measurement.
{"formula": "La3Ga5O12", "space_group": "Ia-3d", "property": "lattice thermal conductivity", "of": {"temperature_K": 300}, "method": {"name": "the phonons' Boltzmann equation with three-phonon, four-phonon and isotope scattering, and wave-like tunnelling between branches, on forces from r²SCAN", "program": "The DFT code, phono3py 4.13 and FourPhonon 1.3, with our own scripts for the force constants and the isotopes' scattering", "known_error": "In our test of r²SCAN near 300 K on 44 crystals that are bonded in three dimensions, it lay typically 13% above single crystals' measured values and 50% above polycrystals', and one in ten was off by a factor of 2. Our tests used an earlier version of our scripts."}, "notes": ["The crystal is taken as perfectly ordered, and any mixing of its elements on one kind of site, as in a solid solution, would usually lower the conductivity, and greatly if their masses differ widely.", "The conductivity is a mean over directions, for the perfect lattice as it is at 0 K, whether or not that survives to this temperature.", "The force constants were fitted to the forces in 18 randomly displaced supercells, with Born charges found by perturbation theory with r²SCAN.", "The strongest bonds set the cubic forces' share, which says little of a loosely held atom.", "The carriers' medians are weighted by the heat that each mode carries, and that of the free path needn't be the product of the other two. These medians follow whichever modes still carry the heat, so more scattering can raise them.", "Branches are counted from the lowest at each wavevector.", "The phonons' mesh has 125 wavevectors, and a listed mode's share of the heat is that of all its equivalent wavevectors together. The modes nearest Γ also stand for the longer waves that the mesh misses, so their shares, and those of the lowest frequencies, depend on the mesh.", "Tunnelling between branches is in the conductivity, and is left out of the shares of the heat and of the medians.", "An element's sites are numbered in the order in which the structure lists them.", "Wavevectors q are in the reciprocal axes of the conventional cell.", "The remaining notes are on the crystal's structure and ground state.", "The gap in r²SCAN is typically 20 to 30% too narrow, by our tests."], "structure": {"cell": {"a": 12.662}, "sites": [["La", "24c", 0.125, 0, 0.25], ["Ga", "16a", 0, 0, 0], ["Ga", "24d", 0.375, 0, 0.25], ["O", "96h", 0.0314, 0.0498, 0.6478]], "relaxed_in": "r²SCAN", "starting_structure": "a calculated one from the Materials Project"}, "values": {"conductivity_W_per_m_K": 7.0, "isotopically_pure_conductivity_W_per_m_K": 7.0, "conductivity_in_100_nm_grains_W_per_m_K": 3.1, "frequency_below_which_heat_is_carried_in_100_nm_grains_cm-1": {"50%": 54, "90%": 163}, "percent_of_heat_by_the_lowest_three_branches_in_100_nm_grains": 63, "lattice_thermal_diffusivity_mm2_per_s": 2.7, "isochoric_heat_capacity_MJ_per_m3_K": 2.57, "heat_carriers": {"median_free_path_nm": 210, "median_speed_km_per_s": 3.3, "median_lifetime_ps": 41, "percent_of_heat_capacity_that_carries_half_the_heat": 0.2}, "frequency_below_which_heat_is_carried_cm-1": {"50%": 44, "90%": 94}, "percent_of_heat_by_frequency_cm-1": {"0 to 40": 38, "40 to 60": 41, "60 to 80": 10, "80 to 100": 2, "100 to 120": 2, "120 to 140": 2, "140 to 160": 1, "over 160": 4}, "percent_of_heat_by_branch": {"1": 38, "2": 23, "3": 24, "4": 1, "5": 2, "6": 0, "7 to 240": 11}, "modes_that_carry_the_most_heat": [{"branch": 1, "at": "q = (1/5, 1/5, 0)", "equivalent_wavevectors": 12, "frequency_cm-1": 25, "speed_km_per_s": 3.3, "lifetime_ps": 170, "percent_of_heat": 21.3}, {"branch": 3, "at": "q = (1/5, 1/5, 0)", "equivalent_wavevectors": 12, "frequency_cm-1": 48, "speed_km_per_s": 6.2, "lifetime_ps": 45, "percent_of_heat": 19.5}, {"branch": 2, "at": "q = (1/5, 1/5, 0)", "equivalent_wavevectors": 12, "frequency_cm-1": 26, "speed_km_per_s": 3.5, "lifetime_ps": 66, "percent_of_heat": 8.9}, {"branch": 1, "at": "q = (2/5, 1/5, 1/5)", "equivalent_wavevectors": 24, "frequency_cm-1": 44, "speed_km_per_s": 3.1, "lifetime_ps": 39, "percent_of_heat": 6.3}, {"branch": 2, "at": "q = (2/5, 1/5, 1/5)", "equivalent_wavevectors": 24, "frequency_cm-1": 44, "speed_km_per_s": 3.2, "lifetime_ps": 31, "percent_of_heat": 5.3}, {"branch": 1, "at": "q = (2/5, 0, 0)", "equivalent_wavevectors": 6, "frequency_cm-1": 35, "speed_km_per_s": 3.2, "lifetime_ps": 84, "percent_of_heat": 4.0}, {"branch": 2, "at": "q = (2/5, 0, 0)", "equivalent_wavevectors": 6, "frequency_cm-1": 35, "speed_km_per_s": 3.2, "lifetime_ps": 84, "percent_of_heat": 4.0}, {"branch": 1, "at": "q = (3/5, 1/5, 0)", "equivalent_wavevectors": 24, "frequency_cm-1": 54, "speed_km_per_s": 2.8, "lifetime_ps": 28, "percent_of_heat": 3.3}], "heat_capacity_weighted_anharmonic_linewidth_percent_of_frequency": 1.9, "cubic_forces_at_classical_thermal_displacements_percent_of_harmonic": 16, "four_phonon_percent_of_heat_carrying_phonons_scattering": 3, "tunnelling_percent_of_conductivity": 11}, "ground_state": {"method": "r²SCAN", "program": "dft", "energy_above_hull_meV_per_atom": 0, "magnetic_order": "none"}, "notes_on_the_results": {"notes": ["The isotopes' scattering is by Tamura's formula, with each atom's density of modes from our own sum over 4,166 wavevectors, in place of phono3py's widths. The Boltzmann equation's time includes two further solutions that were made as checks.", "The conductivity may not be converged, since in the relaxation-time approximation it changes by 13% between a coarser mesh of phonons and this one.", "The conductivity would be 3% higher without four-phonon scattering, and unchanged in the relaxation-time approximation.", "Our own correction for the longest sound waves, which phono3py's mesh samples poorly, gives 22% of the conductivity.", "The grains' walls are taken to scatter every phonon. The conductivity in grains includes 0.77 W/(m K) of tunnelling, which was calculated again with the walls' scattering added to the modes' widths.", "Tunnelling isn't calculated again for the mean values without four-phonon scattering and with one isotope of each element, but is held at 0.76 W/(m K).", "By the fitted force constants, the lowest optical mode at Γ is 83 cm⁻¹, with 80% of its kinetic energy on La and 14% on Ga (13% on Ga1); and the lowest mode of the waves that double the cell, at N, is 60 cm⁻¹, moving the atoms mostly across the wavevector, with 54% of its kinetic energy on La, 31% on Ga (17% on Ga2 and 14% on Ga1) and 15% on O. A mode can be low because its atoms are heavy, so these shares needn't show which atom is held most loosely.", "A separate calculation of its harmonic spectrum, by frozen waves, found no imaginary mode at its own wavevectors."]}, "run_times": {"this_property": ["Drawing of randomly displaced supercells: 6 s on 4 vCPUs (Intel Xeon).", "r²SCAN single point, 22 runs: from 36 s (320 atoms, 1 k-point) to 2.5 min (400 atoms, 2 k-points) on 16 vCPUs (AMD EPYC), summing to 29 min.", "r²SCAN DFPT permittivity and Born charges with their ground state (80 atoms, 3×3×3 k-mesh, further k-points of its own for the field's response): 2.5 min on 16 vCPUs (AMD EPYC).", "phono3py and FourPhonon, phonon Boltzmann transport with three-phonon scattering and randomly sampled four-phonon processes, after a fit of force constants to given forces (80 atoms, 125 three-phonon q-points): 13 min on 32 vCPUs (AMD EPYC).", "Together these used 15 vCPU-hours."]}}